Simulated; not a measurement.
{"material": "amorphous SiO₂/largely crystalline HfO₂ with an oxide layer of 75% Ce and 25% V", "family": "dipole layers between amorphous silica and largely crystalline hafnia", "design": {"dopant": "V", "codopant": "Ce", "share": 75}, "added_cations_1e14_per_cm2": {"Ce": 5.44, "V": 1.81}, "method": "Learned potentials made this structure. NEP89 quenched the two films, and PET-MAD relaxed them, and then, with every mass set to 25 u, melted the middle of the stack at 5000 K, held it at 3200 K for 4.5 ps, cooled it to 1400 K in 9 ps and then to 100 K, and relaxed it. r²SCAN in our DFT code at 500 eV (PAW, Γ point, dipole correction) then relaxed it for up to 12 steps, towards 0.12 eV/Å. Atoms tagged 0 stayed where the potentials put them, and those tagged 2 moved as one body. The undoped stacks' and crystalline oxides' values were calculated beforehand in our DFT code, with the same PAW files. A threshold shift is the vacuum step of a blank, which is the same stack with a layer of HfO₂, less this stack's.", "check_against_measurements": {"summary": "This method missed its check against measured shifts twice. At first, against the stack with no layer, only three of La, Al, Y, Mg and Sc had the right sign, where four were asked. The blank was brought in after that, and Ti, Ta, Sr and three lanthanides were tried, the last with Y standing in for them in the melt. Differences between layers were then 0.32 V off (root mean square), where 0.25 was allowed and predicting no change gives 0.44. Against the blank, ten of the 11 shifts were too negative, and two of the three measured as positive weren't reproduced. The most negative shift was about twice the largest reported for it, and for the four new elements with negative measured shifts, differences were no better than predicting none. So the check supports a large change's direction, and not its size. Most measured doses are unknown, and two values are inferred from abstracts. The other elements, and the gap, thickness and energy, are unchecked.", "properties": {"threshold shift": {"bar": "missed, with differences between layers 0.32 V off, where 0.25 was allowed and predicting no change gives 0.44, and two of three measured positive shifts not reproduced", "least_change_taken_as_resolved": "0.75 V"}}}, "limits": "There is no silicon channel, gate metal or fixed charge, and the layer was put at the interface by hand. The potentials have no explicit long-range electrostatics. PET-MAD's energies favour large dipoles more than r²SCAN's do, so it probably exaggerates differences between layers. The slab's free faces can set its gap. The melt's height is fixed by an assumed volume for each oxide, which the added thickness mostly repeats.", "zero_of_the_shifts": "The blank only adds HfO₂ to HfO₂, which should shift nothing, yet its vacuum step lies 0.26 ± 0.05 V from that of the stack with no layer, for an unknown cause. So the zero of these shifts is unsure by about that much, and those from the blank were mostly more negative than the measured ones.", "cells": 122, "threshold_shift_V": {"mean": -0.461, "standard_error": 0.061}, "added_thickness_angstrom": {"mean": 3.149, "standard_error": 0.022}, "slab_gap_r2SCAN_plus_HSE06_opening_eV": {"mean": 2.656, "standard_error": 0.063}, "energy_per_cation_from_crystalline_oxide_eV": {"mean": 0.378, "standard_error": 0.032}, "single_cells_shifts_V": [0.08, -1.19, -1.53, -1.64, -0.29, 0.69, -0.09, -1.51, -0.72, -0.5, -1.75, 0.14, -0.12, -0.22, -0.33, -0.49, -0.98, -1.02, -0.12, -0.71, -0.97, 0.06, -0.0, 0.55, -0.48, 0.79, -0.92, -1.19, -0.59, -1.44, -0.86, -0.9, -0.22, 0.31, -0.92, -1.32, -0.6, -0.64, 0.26, 0.19, -0.28, -0.61, -0.89, -1.67, 0.34, 1.18, -0.27, -0.69, -1.33, -0.81, 0.56, -0.43, 0.48, 0.16, -0.28, -1.09, -0.19, 0.44, -0.76, -1.11, 0.08, -0.22, -0.85, -0.75, -0.16, -0.36, -0.02, -0.48, -1.08, -1.09, 0.68, 0.1, -0.4, -1.16, -0.42, 0.09, -0.93, -0.17, -1.48, -0.08, 0.19, 0.0, -0.29, -0.5, -0.09, 0.17, -1.59, 0.03, -2.14, 0.19, -0.07, 0.31, -0.22, -0.53, -0.67, -1.62, -0.74, 0.23, -0.85, 0.2, -0.8, -0.54, 0.01, 0.67, -1.8, -0.91, -0.82, 0.11, 0.45, -1.28, -1.43, -1.6, -0.05, -1.89, -1.13, -0.41, 0.61, -0.27, 0.33, -0.51, 0.1, 0.05], "report": "Means over 122 cells, each ± its standard error. Learned potentials melted, quenched and relaxed them, and r²SCAN relaxed their middles further.\nLeft out: 4 because the gap was under 0.2 eV; 1 because an atom of the melt reached an outer face; 1 because the run crashed or passed its time limit.\nThreshold shift from the blank: −0.46 ± 0.06 V. Single cells scatter by 0.67 V, with quartiles of −0.91, −0.42 and +0.06 V.\nThat is a dipole of −0.17 ± 0.02 D for each added cation, counted positive where the hafnia's side is positive.\nFrom the stack with no layer, the shift would be −0.20 ± 0.06 V. The check against measurements didn't settle which zero is better.\nFormal ionic charges on the same atoms, with no electronic screening, would give −2.06 ± 0.35 V from the blank.\nIn 4 of the cells, HSE06 at fixed atoms moves the shift by −0.13 ± 0.01 V. That isn't included.\nNo measured shift was compared for Ce.\nNo measured shift was compared for V.\nCe: effective coordination number 4.9, with Ce–O bonds of 2.22 Å. Of its oxygens, 36% also bind Si and 54% Hf. Its depths have a standard deviation of 2.1 Å.\nV: effective coordination number 4.0, with V–O bonds of 1.73 Å. Of its oxygens, 15% also bind Si and 52% Hf. Its depths have a standard deviation of 1.9 Å.\nAgainst the stack with no layer, Si–O–Si bridges change by −2.2 ± 0.2 a cell, and oxygens on just one Si by +4.7 ± 0.5. Against the blank, whose HfO₂ itself opens about two bridges, they change by −0.2 ± 0.2 and +0.7 ± 0.4.\nThickness added to the stack with no layer: +3.15 ± 0.02 Å. The melt was held 3.09 Å taller, by an assumed 42.6 Å³ for each added cation with its oxygen, so this thickness mostly repeats an input.\nGap of the whole slab: 2.66 ± 0.06 eV, against 5.09 in the blank. It is r²SCAN's mean of 1.25 eV, plus the 1.41 eV that HSE06 adds in 4 of the cells.\nIn r²SCAN the highest filled state lies 94% on O, with 50% in the two unmelted outer layers. In r²SCAN the lowest empty state lies 95% on Ce, with 0% in the two unmelted outer layers. A state's shares are as our DFT code divides it among the atoms, and another division would give other shares.\nEnergy to take in a cation from CeO₂ (space group 225, relaxed in r²SCAN in VASP) and V₂O₅ (space group 59, relaxed in r²SCAN in VASP): +0.38 ± 0.03 eV. It includes what the fast quench leaves in the glass.\nr²SCAN's root mean square force on the melted atoms was 0.27 eV/Å before it relaxed them. The largest force left in a cell has a median of 0.10 eV/Å, and is at most 1.22.", "run_times": ["melt and quench of 2 cells with the learned potential PET-MAD, 64 runs (169 atoms): 2,076 to 7,426 s each on 4 vCPUs (AMD EPYC, Intel Xeon).", "r²SCAN relaxation in our DFT code, 126 runs (169 atoms): 527 to 4,284 s each on 16 vCPUs (AMD EPYC, Intel Xeon).", "HSE06 single point in our DFT code, 4 runs (169 atoms): 1,064 to 1,341 s each on 16 vCPUs (AMD EPYC, Intel Xeon).", "r²SCAN relaxation in our DFT code, with no result as it passed its time limit: 21,604 s on 16 vCPUs (Intel Xeon)."]}